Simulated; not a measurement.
{"material": "amorphous SiO₂/largely crystalline HfO₂ with an oxide layer of 75% Ba and 25% Rb", "family": "dipole layers between amorphous silica and largely crystalline hafnia", "design": {"dopant": "Ba", "codopant": "Rb", "share": 25}, "added_cations_1e14_per_cm2": {"Ba": 5.44, "Rb": 1.81}, "method": "Learned potentials made this structure. NEP89 quenched the two films, and PET-MAD relaxed them, and then, with every mass set to 25 u, melted the middle of the stack at 5000 K, held it at 3200 K for 4.5 ps, cooled it to 1400 K in 9 ps and then to 100 K, and relaxed it. r²SCAN at 500 eV (PAW, Γ point, dipole correction) then relaxed it for up to 12 steps, towards 0.12 eV/Å. Atoms tagged 0 stayed where the potentials put them, and those tagged 2 moved as one body. The undoped stacks' and crystalline oxides' values were calculated beforehand in the DFT code, with the same PAW files. A threshold shift is the vacuum step of a blank, which is the same stack with a layer of HfO₂, less this stack's.", "check_against_measurements": "This method missed its check: for six elements, differences between mean shifts were 0.32 V off, where 0.25 was allowed and predicting no change gives 0.44. That supports a large change's direction, and not its size. The other quantities are unchecked. No measured shift was compared for Ba. No measured shift was compared for Rb.", "limits": "There is no silicon channel, gate metal or fixed charge, and the layer was put at the interface by hand. The potentials have no explicit long-range electrostatics. PET-MAD's energies favour large dipoles more than r²SCAN's do, so it probably exaggerates differences between layers. The slab's free faces can set its gap. The melt's height is fixed by an assumed volume for each oxide, which the added thickness mostly repeats.", "note": "This is one small glass. Its step scatters from glass to glass by 0.6 to 1.2 V, depending on the layer, so only the mean of many is a prediction. A state's shares are as the DFT code divides it among the atoms, and another division would give other shares.", "zero_of_the_shifts": "The blank only adds HfO₂ to HfO₂, which should shift nothing, yet its vacuum step lies 0.26 ± 0.05 V from that of the stack with no layer, for an unknown cause. So the zero of these shifts is unsure by about that much, and those from the blank were mostly more negative than the measured ones.", "threshold_shift_of_all_cells_V": {"mean": -1.419, "standard_error": 0.091, "cells": 123, "mean_from_the_stack_with_no_layer": -1.155}, "r2SCAN": {"vacuum_step_hafnia_less_silica_eV": -0.145, "slab_gap_eV": 4.125, "highest_filled_state_shares": {"O": 0.93, "Si": 0.0, "Hf": 0.04, "Ba": 0.02, "Rb": 0.0}, "lowest_empty_state_shares": {"O": 0.68, "Si": 0.2, "Hf": 0.03, "Ba": 0.05, "Rb": 0.04}, "threshold_shift_V": -1.277, "largest_force_left_eV_per_angstrom": 0.119, "dopants": {"Ba": {"effective_coordination_number": 5.15, "oxygen_bond_angstrom": 2.662, "share_of_its_oxygens_on_Si": 0.5, "share_of_its_oxygens_on_Hf": 0.58}, "Rb": {"effective_coordination_number": 5.52, "oxygen_bond_angstrom": 3.021, "share_of_its_oxygens_on_Si": 0.91, "share_of_its_oxygens_on_Hf": 0.09}}, "Si_O_Si_bridges": 43, "oxygens_on_one_Si": 10, "O_O_bonds": 0}, "structure_from_the_learned_potentials": {"cell_angstrom": [10.5, 10.5, 30.0], "elements": "O O Si O O O O O O Si Si O Si Si Si O O O Si O O O Si O O O Si Si O O Si O O O Si O Si O O Si O O O O O Si O Si O Si Si O O Si Si Si O O O O O Si O O O O Si Si O O O O Hf Hf O Hf O O Hf O Hf O O Hf Hf O Hf O Hf O O O O O O Hf O O O O O Hf O Hf O O Hf Hf O O Hf O O O O O O O O O Hf O O O O Hf O O Hf Hf Hf O O Hf O Hf Hf O O O O O Hf O O Ba O Rb Ba Ba O Rb Ba O O O Ba Ba O", "tags": "100001000111110101000100000111101001000111011101100111001001000100101010111212121111222121222211111122111121212122212122121122121111222222221122111111111111111", "positions_angstrom": [[5.38, 4.202, 10.338], [2.27, 1.735, 8.583], [4.449, 5.534, 6.386], [8.019, 7.15, 5.393], [8.524, 3.012, 6.617], [0.063, 4.854, 10.715], [5.318, 6.712, 5.645], [0.569, 9.319, 8.833], [6.514, 10.289, 7.883], [2.977, 0.816, 9.776], [0.431, 8.468, 12.068], [5.901, 8.378, 9.942], [1.793, 3.732, 17.195], [10.158, 1.075, 12.064], [6.81, 8.898, 8.701], [6.128, 2.317, 11.997], [5.598, 1.404, 6.02], [8.335, 9.035, 9.332], [6.651, 0.181, 6.285], [6.735, 7.722, 7.591], [9.37, 0.597, 8.037], [2.318, 0.406, 11.22], [8.494, 4.187, 7.73], [1.124, 5.967, 8.508], [9.398, 8.479, 7.084], [2.342, 7.92, 7.362], [1.857, 1.486, 6.995], [9.772, 3.475, 10.357], [4.253, 9.205, 11.736], [10.031, 7.736, 13.153], [7.671, 2.73, 12.384], [7.057, 4.287, 8.43], [3.892, 3.833, 12.201], [2.818, 5.676, 6.292], [5.484, 4.293, 8.775], [2.792, 5.733, 13.494], [4.62, 2.615, 6.518], [8.17, 0.663, 5.848], [8.886, 5.684, 7.314], [5.323, 8.028, 11.477], [0.604, 7.438, 10.759], [4.642, 6.53, 11.644], [1.88, 10.378, 6.763], [1.886, 8.801, 12.726], [10.47, 2.08, 10.78], [1.096, 5.996, 10.152], [4.791, 5.529, 7.981], [3.446, 5.496, 12.074], [6.513, 7.977, 12.516], [1.972, 9.331, 7.997], [1.638, 6.504, 7.042], [8.339, 3.588, 11.13], [0.391, 1.561, 13.374], [4.865, 2.942, 11.227], [9.27, 1.555, 6.713], [6.573, 7.714, 5.971], [2.52, 5.56, 10.729], [0.367, 1.914, 6.436], [4.869, 4.063, 5.786], [3.428, 0.246, 13.756], [4.868, 2.918, 8.12], [9.285, 6.987, 6.432], [3.149, 9.836, 8.989], [7.731, 3.5, 13.756], [9.59, 3.572, 8.758], [6.321, 9.27, 5.498], [3.008, 9.972, 12.434], [9.541, 9.507, 8.34], [4.191, 1.755, 10.363], [3.066, 2.214, 6.198], [0.917, 3.625, 18.606], [0.346, 6.641, 6.04], [6.687, 1.747, 18.926], [8.375, 4.299, 20.457], [9.957, 0.498, 21.001], [3.107, 0.761, 23.07], [6.657, 0.551, 20.669], [8.357, 9.853, 22.591], [4.999, 9.788, 20.482], [6.606, 7.448, 24.604], [10.173, 1.738, 19.445], [2.741, 5.058, 17.217], [10.046, 5.716, 20.877], [8.284, 9.592, 17.033], [10.106, 6.009, 23.081], [3.103, 4.635, 24.555], [8.36, 3.344, 24.177], [4.466, 8.091, 19.498], [4.858, 8.596, 24.175], [6.6, 8.508, 20.94], [1.358, 7.125, 22.789], [4.855, 1.88, 22.784], [4.857, 7.127, 22.786], [3.105, 9.885, 24.538], [8.786, 0.262, 18.829], [8.365, 9.609, 20.483], [4.726, 0.321, 18.743], [0.82, 3.82, 15.916], [5.011, 2.87, 18.847], [9.838, 7.982, 17.181], [10.105, 7.447, 24.604], [3.107, 6.008, 23.081], [3.351, 0.473, 20.908], [1.302, 4.682, 20.429], [2.764, 2.408, 17.144], [10.167, 3.232, 20.783], [6.606, 6.011, 23.078], [3.231, 6.597, 18.403], [10.111, 2.194, 24.598], [2.997, 3.269, 20.378], [8.357, 8.599, 24.176], [6.651, 3.263, 20.653], [8.362, 4.603, 22.598], [1.361, 1.879, 22.779], [1.352, 9.85, 22.591], [8.448, 2.86, 18.823], [6.609, 9.891, 24.547], [1.387, 0.863, 18.936], [4.862, 9.852, 22.592], [10.112, 4.637, 24.555], [3.229, 1.722, 19.084], [3.107, 2.191, 24.604], [6.553, 5.742, 21.004], [1.236, 6.453, 19.027], [4.852, 4.601, 22.598], [4.856, 3.344, 24.179], [9.82, 8.292, 20.364], [6.607, 4.638, 24.549], [4.864, 4.28, 20.403], [6.394, 7.046, 19.532], [9.686, 7.015, 18.877], [3.089, 5.762, 20.83], [8.355, 7.128, 22.787], [10.109, 0.76, 23.071], [6.607, 2.197, 24.6], [1.357, 8.594, 24.176], [6.607, 0.762, 23.072], [3.109, 7.445, 24.607], [10.106, 9.889, 24.546], [8.358, 1.879, 22.784], [5.038, 5.633, 18.823], [3.184, 7.837, 16.94], [1.36, 3.343, 24.177], [1.357, 4.599, 22.596], [8.117, 5.732, 18.953], [8.128, 9.44, 13.636], [7.781, 8.326, 18.768], [8.186, 6.436, 11.017], [4.684, 9.946, 16.206], [9.093, 2.446, 15.637], [6.911, 0.855, 17.16], [6.011, 6.156, 14.802], [1.618, 9.104, 20.234], [9.287, 0.002, 15.678], [6.896, 8.747, 15.914], [8.507, 1.296, 12.334], [2.45, 2.657, 14.177], [1.256, 6.96, 15.244], [10.236, 9.952, 11.691]]}, "structure_after_r2SCAN": {"cell_angstrom": [10.5, 10.5, 30.0], "elements": "O O Si O O O O O O Si Si O Si Si Si O O O Si O O O Si O O O Si Si O O Si O O O Si O Si O O Si O O O O O Si O Si O Si Si O O Si Si Si O O O O O Si O O O O Si Si O O O O Hf Hf O Hf O O Hf O Hf O O Hf Hf O Hf O Hf O O O O O O Hf O O O O O Hf O Hf O O Hf Hf O O Hf O O O O O O O O O Hf O O O O Hf O O Hf Hf Hf O O Hf O Hf Hf O O O O O Hf O O Ba O Rb Ba Ba O Rb Ba O O O Ba Ba O", "tags": "100001000111110101000100000111101001000111011101100111001001000100101010111212121111222121222211111122111121212122212122121122121111222222221122111111111111111", "positions_angstrom": [[5.381, 4.192, 10.334], [2.27, 1.735, 8.583], [4.449, 5.534, 6.386], [8.019, 7.15, 5.393], [8.524, 3.012, 6.617], [-0.018, 4.906, 10.708], [5.318, 6.712, 5.645], [0.569, 9.319, 8.833], [6.514, 10.289, 7.883], [2.968, 0.812, 9.77], [0.374, 8.496, 12.028], [5.879, 8.4, 9.924], [1.601, 3.825, 17.034], [10.139, 1.087, 12.041], [6.81, 8.898, 8.701], [6.111, 2.295, 11.976], [5.598, 1.404, 6.02], [8.333, 9.033, 9.326], [6.651, 0.181, 6.285], [6.735, 7.722, 7.591], [9.37, 0.597, 8.037], [2.262, 0.42, 11.186], [8.494, 4.187, 7.73], [1.124, 5.967, 8.508], [9.398, 8.479, 7.084], [2.342, 7.92, 7.362], [1.857, 1.486, 6.995], [9.745, 3.496, 10.358], [4.154, 9.182, 11.666], [9.928, 7.753, 13.061], [7.644, 2.747, 12.35], [7.057, 4.287, 8.43], [3.878, 3.824, 12.179], [2.818, 5.676, 6.292], [5.484, 4.293, 8.775], [2.783, 5.754, 13.447], [4.62, 2.615, 6.518], [8.17, 0.663, 5.848], [8.886, 5.684, 7.314], [5.243, 8.02, 11.431], [0.625, 7.458, 10.736], [4.569, 6.519, 11.519], [1.88, 10.378, 6.763], [1.806, 8.844, 12.728], [10.474, 2.124, 10.788], [1.065, 6.0, 10.149], [4.791, 5.529, 7.981], [3.413, 5.475, 12.029], [6.392, 7.952, 12.507], [1.972, 9.331, 7.997], [1.638, 6.504, 7.042], [8.293, 3.588, 11.084], [0.374, 1.511, 13.361], [4.852, 2.931, 11.216], [9.27, 1.555, 6.713], [6.573, 7.714, 5.971], [2.46, 5.462, 10.705], [0.367, 1.914, 6.436], [4.869, 4.063, 5.786], [3.421, 0.283, 13.677], [4.868, 2.918, 8.12], [9.285, 6.987, 6.432], [3.149, 9.836, 8.989], [7.687, 3.549, 13.7], [9.59, 3.572, 8.758], [6.321, 9.27, 5.498], [2.944, 9.981, 12.395], [9.541, 9.507, 8.34], [4.187, 1.737, 10.355], [3.066, 2.214, 6.198], [0.695, 3.708, 18.417], [0.346, 6.641, 6.04], [6.474, 1.818, 18.738], [8.178, 4.349, 20.28], [9.768, 0.55, 20.809], [2.906, 0.825, 22.882], [6.47, 0.616, 20.481], [8.156, 9.917, 22.404], [4.81, 9.864, 20.311], [6.405, 7.512, 24.417], [9.973, 1.808, 19.268], [2.563, 5.13, 17.096], [9.84, 5.772, 20.68], [8.124, 9.637, 16.884], [9.906, 6.073, 22.894], [2.902, 4.699, 24.367], [8.159, 3.408, 23.99], [4.258, 8.176, 19.337], [4.657, 8.66, 23.988], [6.402, 8.572, 20.78], [1.157, 7.189, 22.601], [4.654, 1.944, 22.597], [4.656, 7.191, 22.599], [2.904, 9.949, 24.35], [8.608, 0.325, 18.643], [8.166, 9.68, 20.31], [4.563, 0.413, 18.57], [0.662, 3.967, 15.734], [4.809, 2.962, 18.643], [9.659, 8.023, 17.04], [9.904, 7.511, 24.416], [2.906, 6.072, 22.894], [3.151, 0.549, 20.707], [1.106, 4.745, 20.253], [2.561, 2.494, 16.959], [9.973, 3.288, 20.612], [6.405, 6.075, 22.891], [3.049, 6.682, 18.278], [9.91, 2.259, 24.41], [2.793, 3.343, 20.185], [8.156, 8.663, 23.989], [6.45, 3.315, 20.452], [8.161, 4.667, 22.411], [1.16, 1.943, 22.592], [1.151, 9.915, 22.403], [8.258, 2.926, 18.633], [6.408, 9.955, 24.36], [1.191, 0.96, 18.728], [4.661, 9.916, 22.404], [9.911, 4.701, 24.368], [3.043, 1.798, 18.91], [2.906, 2.255, 24.417], [6.337, 5.792, 20.823], [1.042, 6.533, 18.864], [4.651, 4.665, 22.411], [4.655, 3.408, 23.992], [9.602, 8.346, 20.202], [6.406, 4.702, 24.362], [4.674, 4.354, 20.216], [6.197, 7.123, 19.377], [9.492, 7.057, 18.736], [2.903, 5.829, 20.631], [8.154, 7.192, 22.6], [9.908, 0.824, 22.884], [6.406, 2.262, 24.413], [1.156, 8.659, 23.988], [6.406, 0.826, 22.885], [2.908, 7.509, 24.42], [9.905, 9.953, 24.359], [8.157, 1.943, 22.597], [4.856, 5.716, 18.646], [3.019, 7.881, 16.782], [1.159, 3.408, 23.99], [1.156, 4.664, 22.409], [7.913, 5.798, 18.802], [8.018, 9.488, 13.527], [7.567, 8.403, 18.593], [8.124, 6.397, 11.142], [4.534, 9.982, 16.074], [8.946, 2.496, 15.637], [6.746, 0.939, 16.967], [5.754, 6.238, 14.754], [1.378, 9.225, 20.035], [9.15, 0.042, 15.548], [6.751, 8.804, 15.743], [8.494, 1.329, 12.299], [2.38, 2.683, 14.141], [1.089, 6.903, 15.18], [10.192, 9.974, 11.618]]}, "run_times": ["melt and quench of 2 cells with the learned potential PET-MAD, 64 runs (159 atoms): 1,761 to 6,635 s each on 4 vCPUs (AMD EPYC, Intel Xeon).", "r²SCAN relaxation, 123 runs (159 atoms): 126 to 4,817 s each on 16 vCPUs (AMD EPYC, Intel Xeon).", "HSE06 single point, 4 runs (159 atoms): 655 to 1,001 s each on 16 vCPUs (Intel Xeon)."]}